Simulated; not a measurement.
{"formula": "AuAlTe2", "space_group": "Pccm", "property": "spin–orbit splittings at the band edges", "method": {"name": "r²SCAN with spin–orbit coupling", "program": "dft", "known_error": "In our tests on 11 semiconductors with no atom heavier than tellurium, r²SCAN's split-off energies were typically 5% under the measured ones (in Carrier and Wei, arXiv:cond-mat/0403409), while its gaps are usually too narrow, and its spin splittings have had only one test against measurement (Sakano et al., arXiv:1205.3005)."}, "notes": ["The bands, and so the gap, were made self-consistent with spin–orbit coupling, with no atom moved.", "The crystal has an inversion, which with time reversal keeps every level twofold, so no band's spins are split.", "Coordinates of k are in the reciprocal axes of the conventional cell.", "The remaining notes are on the crystal's structure and ground state.", "Without spin–orbit coupling, a narrow gap in r²SCAN+rVV10 of a compound of Sb, Te, Hg or Tl can be too wide as well as too narrow.", "With spin–orbit coupling a gap in r²SCAN+rVV10 is usually too narrow, so it needn't be nearer the real one than the gap without."], "structure": {"cell": {"a": 5.292, "b": 7.152, "c": 6.552}, "sites": [["Au", "2a", 0, 0, 0], ["Al", "2g", 0, 0.5, 0.25], ["Te", "4q", 0.2814, 0.2955, 0]], "relaxed_in": "r²SCAN+rVV10", "starting_structure": "a calculated one from the Alexandria database"}, "values": {"r²SCAN_gap_without_the_coupling_eV": 1.19, "r²SCAN_gap_with_the_coupling_eV": 1.07, "valence_top_at": "zone-boundary point k = (0, 0.5, 0)", "conduction_bottom_at": "Γ", "valence_spin_splitting_meV": 0, "valence_spin_splitting_coefficient_α_eV_Å": 0, "conduction_spin_splitting_meV": 0, "conduction_spin_splitting_coefficient_α_eV_Å": 0}, "ground_state": {"method": "r²SCAN+rVV10", "program": "dft", "energy_above_hull_meV_per_atom": 32, "magnetic_order": "none"}, "notes_on_the_results": {"notes": ["Without the coupling, neither edge is a threefold level that lies clear of the other bands, so no split-off energy is given.", "The remaining notes are on the crystal's structure and ground state.", "Another structure of this formula, one from OQMD in space group Ibam, lies 24 meV per atom below the crystal."]}, "run_times": {"this_property": ["r²SCAN single point, 2 runs (8 atoms): 11 s (48 k-points) and 13 s (160 k-points) on 4 vCPUs (AMD EPYC).", "r²SCAN single point with band energies, 3 runs (8 atoms, 48 k-points): from 7 s (bands at 8 k-points) to 13 s (bands at 72 k-points) on 4 vCPUs (AMD EPYC), summing to 28 s.", "r²SCAN+SOC single point with band energies (8 atoms, 48 k-points, with a search for the band edges over many further k-points): 13 s on 16 vCPUs (AMD EPYC).", "Together these used 6.9 vCPU-minutes."]}}